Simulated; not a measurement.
{"material": "amorphous SiO₂/largely crystalline HfO₂ with an oxide layer of 75% Eu and 25% Ga", "family": "dipole layers between amorphous silica and largely crystalline hafnia", "design": {"dopant": "Ga", "codopant": "Eu", "share": 75}, "added_cations_1e14_per_cm2": {"Eu": 5.44, "Ga": 1.81}, "method": "Learned potentials made this structure. NEP89 quenched the two films, and PET-MAD relaxed them, and then, with every mass set to 25 u, melted the middle of the stack at 5000 K, held it at 3200 K for 4.5 ps, cooled it to 1400 K in 9 ps and then to 100 K, and relaxed it. r²SCAN in VASP at 420 eV (PAW, Γ point, dipole correction) then relaxed it for up to 12 steps, towards 0.12 eV/Å. Atoms tagged 0 stayed where the potentials put them, and those tagged 2 moved as one body. A threshold shift is the vacuum step of a blank, which is the same stack with a layer of HfO₂, less this stack's. The learned potential is poor for open 4f shells, so it melted Y in place of Eu, and only the DFT relaxation tells the two apart. There Eu is trivalent, with its 4f electrons held in the core, so their levels are left out of the gap. Our DFT code has no PAW file of Eu, Gd or Yb with 4f in the core, so VASP calculated these cells. The undoped ones are our DFT code's.", "check_against_measurements": "This method missed its check: for six elements, differences between mean shifts were 0.32 V off, where 0.25 was allowed and predicting no change gives 0.44. That supports a large change's direction, and not its size. The other quantities are unchecked. No measured shift was compared for Eu. No measured shift was compared for Ga.", "limits": "There is no silicon channel, gate metal or fixed charge, and the layer was put at the interface by hand. The potentials have no explicit long-range electrostatics. PET-MAD's energies favour large dipoles more than r²SCAN's do, so it probably exaggerates differences between layers. The slab's free faces can set its gap. The melt's height is fixed by an assumed volume for each oxide, which the added thickness mostly repeats.", "note": "This is one small glass. Its step scatters from glass to glass by 0.6 to 1.2 V, depending on the layer, so only the mean of many is a prediction. A state's shares are of its weight inside VASP's PAW spheres, and another division would give other shares.", "zero_of_the_shifts": "The blank only adds HfO₂ to HfO₂, which should shift nothing, yet its vacuum step lies 0.26 ± 0.05 V from that of the stack with no layer, for an unknown cause. So the zero of these shifts is unsure by about that much, and those from the blank were mostly more negative than the measured ones.", "threshold_shift_of_all_cells_V": {"mean": -0.338, "standard_error": 0.074, "cells": 128, "mean_from_the_stack_with_no_layer": -0.073}, "r2SCAN": {"vacuum_step_hafnia_less_silica_eV": -2.24, "slab_gap_eV": 3.655, "highest_filled_state_shares": {"Si": 0.0, "O": 0.9, "Hf": 0.02, "Eu": 0.08, "Ga": 0.0}, "lowest_empty_state_shares": {"Si": 0.0, "O": 0.14, "Hf": 0.86, "Eu": 0.0, "Ga": 0.0}, "threshold_shift_V": 0.696, "largest_force_left_eV_per_angstrom": 0.142, "dopants": {"Eu": {"effective_coordination_number": 5.48, "oxygen_bond_angstrom": 2.311, "share_of_its_oxygens_on_Si": 0.36, "share_of_its_oxygens_on_Hf": 0.64}, "Ga": {"effective_coordination_number": 4.1, "oxygen_bond_angstrom": 1.897, "share_of_its_oxygens_on_Si": 0.12, "share_of_its_oxygens_on_Hf": 0.88}}, "Si_O_Si_bridges": 43, "oxygens_on_one_Si": 11, "O_O_bonds": 0}, "structure_from_the_learned_potentials": {"cell_angstrom": [10.5, 10.5, 29.0], "elements": "Si O Si Si Si O O O O Si O O Si O O O O O Si O O Si O O Si Si O Si O Si O O O O Si O O Si O Si O O O Si Si O Si Si Si O Si O O O Si O O O O O O O O Si O O O O O Si O O Hf O Hf O O O O O O Hf O O O Hf Hf O Hf O O Hf Hf Hf O O Hf O Hf O O Hf Hf Hf O Hf O O O Hf O O Hf Hf Hf O O O O O O Hf O O Hf O O O O O O O O O O Hf O O Hf Hf O O O O O Eu O O Eu Eu Eu O Ga Ga Eu O O O O O O O Eu O", "tags": "00001001110001000001110011011001110110111000011011000011100110111100100022121212221221212222211121112112212222112212212112211122222111111211111111111111111111111111", "positions_angstrom": [[8.664, 9.329, 6.178], [10.185, 8.838, 6.117], [7.684, 6.596, 6.031], [7.259, 2.282, 8.457], [8.026, 9.561, 12.615], [2.057, 10.131, 6.099], [5.978, 1.662, 7.663], [3.228, 6.074, 15.034], [3.924, 8.056, 12.094], [2.828, 2.393, 9.027], [9.453, 3.037, 5.184], [3.985, 9.291, 7.574], [4.941, 5.082, 6.204], [10.144, 10.199, 9.799], [10.035, 4.465, 7.433], [1.264, 8.725, 8.162], [8.048, 9.364, 7.698], [1.68, 3.224, 8.23], [7.469, 8.053, 8.497], [3.069, 3.498, 14.297], [3.546, 7.4, 9.505], [2.904, 1.876, 14.221], [6.226, 5.941, 5.688], [8.746, 0.332, 5.567], [5.28, 4.448, 9.201], [2.851, 7.604, 10.962], [8.416, 2.32, 7.341], [9.26, 0.872, 10.525], [4.155, 3.254, 9.299], [5.539, 1.998, 6.117], [4.389, 0.881, 5.847], [10.298, 6.181, 12.073], [10.156, 7.541, 9.919], [8.025, 1.45, 9.645], [3.386, 0.126, 6.888], [2.366, 1.931, 10.54], [2.287, 6.165, 11.379], [2.026, 5.938, 6.051], [8.509, 0.376, 11.869], [2.409, 4.656, 15.267], [6.738, 3.688, 9.044], [6.88, 1.986, 5.194], [7.811, 8.13, 5.429], [4.512, 8.522, 8.875], [0.859, 4.606, 8.347], [10.325, 1.957, 11.084], [1.278, 2.322, 11.696], [1.22, 8.806, 6.541], [0.94, 5.297, 11.355], [5.31, 5.389, 10.484], [9.922, 4.499, 5.804], [8.8, 5.603, 5.409], [1.813, 5.718, 7.652], [5.887, 7.891, 8.356], [9.055, 7.156, 11.106], [1.238, 3.89, 12.083], [6.466, 9.214, 12.353], [4.932, 5.23, 7.807], [3.539, 5.602, 5.586], [1.745, 8.812, 10.77], [1.787, 1.538, 13.041], [0.9, 5.006, 5.288], [4.776, 9.658, 10.001], [0.558, 8.856, 9.622], [7.74, 7.898, 10.103], [9.018, 8.328, 12.295], [4.967, 3.49, 5.893], [1.839, 7.519, 5.798], [10.052, 1.648, 16.071], [8.409, 1.913, 5.77], [7.998, 6.759, 7.645], [3.024, 1.074, 8.132], [6.159, 5.217, 22.29], [7.271, 3.467, 22.0], [4.653, 10.296, 19.703], [9.992, 10.465, 21.802], [8.583, 5.434, 16.204], [7.601, 1.718, 23.814], [8.706, 5.339, 19.454], [4.792, 1.714, 23.766], [9.991, 3.46, 21.798], [3.495, 10.464, 23.389], [3.381, 8.656, 19.748], [2.022, 10.464, 21.997], [7.272, 10.469, 22.0], [9.855, 0.005, 19.622], [0.907, 1.714, 22.279], [3.438, 5.329, 20.015], [0.909, 8.714, 22.282], [2.35, 8.715, 23.812], [2.35, 1.717, 23.805], [8.747, 3.464, 23.387], [0.909, 5.213, 22.28], [9.697, 3.441, 19.616], [6.861, 1.264, 16.292], [8.432, 3.218, 17.84], [6.16, 8.718, 22.288], [8.592, 0.289, 18.038], [9.905, 6.939, 19.722], [2.864, 3.112, 19.066], [4.743, 10.467, 21.806], [4.677, 6.929, 19.657], [8.557, 0.346, 16.034], [8.746, 10.467, 23.389], [7.603, 5.215, 23.816], [9.691, 3.706, 16.029], [10.044, 1.715, 23.758], [4.793, 5.216, 23.765], [2.021, 6.964, 21.998], [6.156, 1.718, 22.289], [5.633, 1.683, 20.081], [6.891, 6.829, 13.991], [3.495, 6.963, 23.39], [3.493, 3.464, 23.389], [7.088, 1.743, 18.42], [9.99, 6.963, 21.798], [4.793, 8.714, 23.762], [3.462, 0.47, 18.269], [2.35, 5.214, 23.811], [4.232, 0.985, 13.857], [0.781, 4.702, 15.128], [8.749, 6.965, 23.39], [7.603, 8.721, 23.816], [0.518, 1.695, 19.982], [2.025, 5.034, 18.563], [5.988, 10.258, 18.174], [4.742, 6.965, 21.805], [10.045, 5.212, 23.755], [4.742, 3.465, 21.806], [2.022, 3.466, 21.994], [10.045, 8.71, 23.758], [7.998, 5.995, 11.624], [0.596, 8.748, 20.171], [8.624, 8.45, 19.304], [5.927, 8.632, 20.141], [4.142, 7.333, 16.244], [0.645, 5.127, 20.187], [7.271, 6.968, 22.005], [4.627, 3.601, 19.731], [1.924, 8.638, 18.36], [8.443, 1.795, 19.981], [5.297, 8.789, 15.391], [0.427, 3.707, 17.991], [3.337, 6.717, 17.997], [0.807, 6.922, 18.254], [1.68, 1.767, 17.718], [2.711, 4.259, 16.805], [2.985, 8.874, 16.59], [7.236, 5.151, 17.871], [4.537, 10.146, 12.003], [6.052, 6.938, 11.734], [5.887, 7.164, 17.812], [7.114, 8.702, 18.251], [7.038, 8.308, 15.012], [8.773, 5.603, 13.775], [5.947, 5.299, 20.068], [8.098, 9.785, 14.239], [0.722, 10.227, 18.097], [2.626, 1.355, 15.742], [0.47, 4.926, 9.856], [5.814, 3.403, 18.11], [8.823, 3.603, 14.292], [4.561, 0.23, 16.217], [7.933, 8.79, 16.542]]}, "structure_after_r2SCAN": {"cell_angstrom": [10.5, 10.5, 29.0], "elements": "Si O Si Si Si O O O O Si O O Si O O O O O Si O O Si O O Si Si O Si O Si O O O O Si O O Si O Si O O O Si Si O Si Si Si O Si O O O Si O O O O O O O O Si O O O O O Si O O Hf O Hf O O O O O O Hf O O O Hf Hf O Hf O O Hf Hf Hf O O Hf O Hf O O Hf Hf Hf O Hf O O O Hf O O Hf Hf Hf O O O O O O Hf O O Hf O O O O O O O O O O Hf O O Hf Hf O O O O O Eu O O Eu Eu Eu O Ga Ga Eu O O O O O O O Eu O", "tags": "00001001110001000001110011011001110110111000011011000011100110111100100022121212221221212222211121112112212222112212212112211122222111111211111111111111111111111111", "positions_angstrom": [[8.664, 9.329, 6.178], [10.185, 8.838, 6.117], [7.684, 6.596, 6.031], [7.259, 2.282, 8.457], [7.971, 9.508, 12.617], [2.057, 10.131, 6.099], [5.978, 1.662, 7.663], [2.785, 5.972, 14.982], [3.854, 8.046, 12.118], [2.814, 2.384, 9.017], [9.453, 3.037, 5.184], [3.985, 9.291, 7.574], [4.941, 5.082, 6.204], [10.118, 10.176, 9.78], [10.035, 4.465, 7.433], [1.264, 8.725, 8.162], [8.048, 9.364, 7.698], [1.68, 3.224, 8.23], [7.469, 8.053, 8.497], [2.757, 3.426, 14.244], [3.565, 7.393, 9.527], [2.645, 1.809, 14.158], [6.226, 5.941, 5.688], [8.746, 0.332, 5.567], [5.262, 4.413, 9.18], [2.819, 7.586, 10.963], [8.416, 2.32, 7.341], [9.204, 0.826, 10.5], [4.157, 3.209, 9.271], [5.539, 1.998, 6.117], [4.389, 0.881, 5.847], [10.275, 6.166, 12.072], [10.155, 7.52, 9.917], [7.95, 1.382, 9.641], [3.386, 0.126, 6.888], [2.32, 1.932, 10.52], [2.254, 6.14, 11.349], [2.026, 5.938, 6.051], [8.552, 0.297, 11.886], [2.007, 4.537, 15.192], [6.74, 3.688, 9.04], [6.88, 1.986, 5.194], [7.811, 8.13, 5.429], [4.512, 8.522, 8.875], [0.859, 4.606, 8.347], [10.231, 1.983, 10.971], [1.17, 2.303, 11.618], [1.22, 8.806, 6.541], [0.904, 5.284, 11.339], [5.23, 5.308, 10.483], [9.922, 4.499, 5.804], [8.8, 5.603, 5.409], [1.813, 5.718, 7.652], [5.887, 7.891, 8.356], [9.045, 7.113, 11.085], [1.154, 3.861, 12.055], [6.395, 9.259, 12.354], [4.932, 5.23, 7.807], [3.539, 5.602, 5.586], [1.726, 8.804, 10.761], [1.589, 1.448, 12.945], [0.9, 5.006, 5.288], [4.79, 9.647, 9.994], [0.541, 8.843, 9.611], [7.752, 7.926, 10.094], [8.918, 8.234, 12.315], [4.967, 3.49, 5.893], [1.839, 7.519, 5.798], [9.714, 1.442, 16.093], [8.409, 1.913, 5.77], [7.998, 6.759, 7.645], [3.024, 1.074, 8.132], [5.698, 4.961, 22.164], [6.81, 3.211, 21.873], [4.229, 10.069, 19.591], [9.531, 10.209, 21.676], [8.228, 5.205, 16.13], [7.141, 1.462, 23.687], [8.278, 5.086, 19.357], [4.332, 1.459, 23.639], [9.53, 3.204, 21.672], [3.034, 10.208, 23.262], [2.961, 8.43, 19.63], [1.562, 10.208, 21.87], [6.812, 10.214, 21.874], [9.47, -0.277, 19.53], [0.447, 1.458, 22.153], [3.008, 5.104, 19.891], [0.448, 8.459, 22.155], [1.89, 8.46, 23.685], [1.889, 1.461, 23.679], [8.286, 3.209, 23.26], [0.448, 4.957, 22.154], [9.262, 3.21, 19.509], [6.553, 1.041, 16.232], [8.017, 2.975, 17.748], [5.699, 8.463, 22.162], [8.176, 0.044, 18.042], [9.476, 6.674, 19.612], [2.416, 2.909, 18.975], [4.282, 10.212, 21.679], [4.227, 6.701, 19.543], [8.248, 0.123, 16.043], [8.286, 10.211, 23.262], [7.143, 4.96, 23.69], [9.294, 3.488, 15.966], [9.584, 1.46, 23.632], [4.333, 4.96, 23.638], [1.56, 6.709, 21.872], [5.696, 1.462, 22.163], [5.194, 1.444, 19.996], [6.741, 6.7, 13.848], [3.035, 6.708, 23.264], [3.032, 3.209, 23.262], [6.686, 1.514, 18.368], [9.529, 6.708, 21.672], [4.332, 8.458, 23.635], [3.073, 0.274, 18.19], [1.889, 4.958, 23.684], [4.038, 1.005, 13.865], [0.378, 4.556, 15.043], [8.288, 6.709, 23.263], [7.142, 8.465, 23.689], [0.073, 1.43, 19.875], [1.594, 4.816, 18.461], [5.594, 10.055, 18.112], [4.281, 6.709, 21.679], [9.584, 4.957, 23.629], [4.281, 3.209, 21.68], [1.561, 3.21, 21.867], [9.584, 8.454, 23.631], [7.996, 5.902, 11.48], [0.183, 8.474, 20.061], [8.2, 8.178, 19.234], [5.492, 8.383, 20.028], [3.748, 7.201, 16.158], [0.209, 4.896, 20.083], [6.81, 6.712, 21.879], [4.182, 3.36, 19.618], [1.512, 8.359, 18.249], [7.988, 1.622, 19.919], [4.962, 8.586, 15.266], [-0.003, 3.517, 17.898], [2.894, 6.527, 17.888], [0.37, 6.672, 18.143], [1.241, 1.518, 17.586], [2.302, 4.098, 16.721], [2.594, 8.708, 16.516], [6.774, 4.924, 17.743], [4.424, 10.175, 12.002], [6.022, 6.938, 11.607], [5.426, 6.984, 17.703], [6.693, 8.482, 18.178], [6.742, 8.151, 14.902], [8.677, 5.44, 13.689], [5.488, 5.054, 19.946], [7.978, 9.632, 14.254], [0.285, 9.923, 17.985], [2.279, 1.212, 15.618], [0.436, 4.923, 9.843], [5.366, 3.113, 18.007], [8.536, 3.378, 14.201], [4.262, 0.102, 16.111], [7.555, 8.583, 16.497]]}, "run_times": ["melt and quench of 2 cells with the learned potential PET-MAD, 64 runs (164 atoms): 2,820 to 4,438 s each on 4 vCPUs (AMD EPYC, Intel Xeon).", "r²SCAN relaxation in VASP, 128 runs (164 atoms): 998 to 4,667 s each on 16 vCPUs (AMD EPYC, Intel Xeon).", "HSE06 single point in VASP, 4 runs (164 atoms): 1,735 to 1,908 s each on 16 vCPUs (AMD EPYC, Intel Xeon)."]}